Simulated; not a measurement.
{"material": "amorphous SiO₂/largely crystalline HfO₂ with an oxide layer of 50% Be and 50% Ga", "family": "dipole layers between amorphous silica and largely crystalline hafnia", "design": {"dopant": "Be", "codopant": "Ga", "share": 50}, "added_cations_1e14_per_cm2": {"Be": 3.63, "Ga": 3.63}, "method": "Learned potentials made this structure. NEP89 quenched the two films, and PET-MAD relaxed them, and then, with every mass set to 25 u, melted the middle of the stack at 5000 K, held it at 3200 K for 4.5 ps, cooled it to 1400 K in 9 ps and then to 100 K, and relaxed it. r²SCAN at 500 eV (PAW, Γ point, dipole correction) then relaxed it for up to 12 steps, towards 0.12 eV/Å. Atoms tagged 0 stayed where the potentials put them, and those tagged 2 moved as one body. The undoped stacks' and crystalline oxides' values were calculated beforehand in the DFT code, with the same PAW files. A threshold shift is the vacuum step of a blank, which is the same stack with a layer of HfO₂, less this stack's.", "check_against_measurements": "This method missed its check: for six elements, differences between mean shifts were 0.32 V off, where 0.25 was allowed and predicting no change gives 0.44. That supports a large change's direction, and not its size. The other quantities are unchecked. No measured shift was compared for Be. No measured shift was compared for Ga.", "limits": "There is no silicon channel, gate metal or fixed charge, and the layer was put at the interface by hand. The potentials have no explicit long-range electrostatics. PET-MAD's energies favour large dipoles more than r²SCAN's do, so it probably exaggerates differences between layers. The slab's free faces can set its gap. The melt's height is fixed by an assumed volume for each oxide, which the added thickness mostly repeats.", "note": "This is one small glass. Its step scatters from glass to glass by 0.6 to 1.2 V, depending on the layer, so only the mean of many is a prediction. A state's shares are as the DFT code divides it among the atoms, and another division would give other shares.", "zero_of_the_shifts": "The blank only adds HfO₂ to HfO₂, which should shift nothing, yet its vacuum step lies 0.26 ± 0.05 V from that of the stack with no layer, for an unknown cause. So the zero of these shifts is unsure by about that much, and those from the blank were mostly more negative than the measured ones.", "threshold_shift_of_all_cells_V": {"mean": 0.03, "standard_error": 0.076, "cells": 126, "mean_from_the_stack_with_no_layer": 0.293}, "r2SCAN": {"vacuum_step_hafnia_less_silica_eV": -1.666, "slab_gap_eV": 3.845, "highest_filled_state_shares": {"O": 0.94, "Si": 0.04, "Hf": 0.0, "Ga": 0.0, "Be": 0.02}, "lowest_empty_state_shares": {"O": 0.48, "Si": 0.0, "Hf": 0.49, "Ga": 0.02, "Be": 0.0}, "threshold_shift_V": -0.159, "largest_force_left_eV_per_angstrom": 0.071, "dopants": {"Be": {"effective_coordination_number": 3.09, "oxygen_bond_angstrom": 1.56, "share_of_its_oxygens_on_Si": 0.45, "share_of_its_oxygens_on_Hf": 0.55}, "Ga": {"effective_coordination_number": 3.93, "oxygen_bond_angstrom": 1.851, "share_of_its_oxygens_on_Si": 0.25, "share_of_its_oxygens_on_Hf": 0.81}}, "Si_O_Si_bridges": 42, "oxygens_on_one_Si": 12, "O_O_bonds": 0}, "structure_from_the_learned_potentials": {"cell_angstrom": [10.5, 10.5, 28.0], "elements": "O Si O O O O O O Si Si O O O Si O O O Si O O Si O O O Si Si O Si Si Si Si O O O O O O Si Si O Si O Si O O O O O Si Si O O O Si O O O Si O O Si O Si O O Si Si O O O O O Hf O O O Hf O O O O O O O O O Hf O Hf O O O O O O O Hf O O O O O Hf O Hf O O O Hf O Hf Hf Hf O O O Hf O Hf Hf O O O Hf Hf O Hf O Hf O O Hf O O O Hf O Hf Hf Hf O Hf O O Ga Be Ga O O Be O Be Be O O O O Ga O O O Ga", "tags": "110000110001111101010001101100011000100010010101110001001001010101101000212111222211222212122122111221111212222212121111211221222122111112122111111111111111111111", "positions_angstrom": [[8.263, 4.346, 12.361], [0.796, 1.124, 9.271], [7.84, 9.416, 5.625], [8.157, 5.403, 7.414], [1.144, 0.239, 5.872], [3.814, 4.537, 5.612], [5.592, 10.057, 12.598], [6.791, 0.916, 9.66], [5.002, 1.686, 6.147], [2.759, 5.348, 6.575], [5.724, 2.92, 5.401], [3.077, 9.721, 12.146], [6.716, 8.769, 10.244], [4.408, 0.021, 11.646], [7.427, 6.462, 11.012], [1.19, 10.194, 17.683], [7.448, 3.324, 8.923], [8.65, 5.445, 11.261], [1.737, 1.59, 7.994], [5.856, 0.437, 15.058], [8.158, 5.497, 5.787], [0.932, 2.723, 5.674], [3.029, 6.828, 5.993], [9.21, 4.956, 9.831], [9.794, 8.143, 11.658], [9.995, 9.21, 8.677], [9.773, 8.428, 10.067], [1.352, 3.097, 11.515], [6.322, 9.556, 6.191], [4.019, 7.942, 6.609], [8.679, 4.283, 8.465], [4.799, 5.852, 10.079], [9.822, 6.49, 11.967], [1.177, 5.092, 6.474], [6.14, 9.698, 7.809], [0.122, 8.522, 5.629], [2.26, 7.94, 10.296], [4.744, 5.787, 8.471], [5.435, 4.437, 5.856], [9.903, 0.354, 8.727], [7.027, 7.938, 11.589], [5.652, 0.36, 5.531], [0.051, 3.935, 6.252], [4.834, 3.945, 12.542], [9.838, 3.474, 7.646], [5.197, 3.118, 9.966], [8.956, 8.503, 7.665], [1.509, 10.48, 10.196], [1.868, 9.246, 11.183], [6.226, 2.305, 9.034], [4.578, 7.365, 8.046], [5.369, 8.294, 5.777], [9.338, 4.465, 5.298], [9.757, 1.008, 15.453], [8.583, 6.984, 5.387], [2.973, 9.179, 6.518], [0.549, 2.388, 10.247], [1.333, 9.26, 6.476], [5.412, 1.902, 7.692], [5.926, 7.605, 12.746], [9.041, 8.372, 6.043], [4.233, 1.607, 11.811], [1.845, 1.586, 6.374], [9.178, 10.034, 15.79], [5.596, 4.886, 7.418], [4.246, 3.112, 11.25], [6.068, 9.976, 9.397], [3.397, 1.702, 5.964], [4.586, 10.16, 10.05], [3.217, 5.222, 8.158], [0.969, 8.95, 8.032], [6.674, 5.241, 5.157], [6.491, 7.789, 22.416], [4.137, 2.559, 19.258], [10.447, 6.051, 22.79], [3.406, 1.765, 14.712], [9.961, 5.711, 16.41], [6.673, 8.46, 15.775], [2.389, 9.547, 22.837], [5.194, 9.538, 22.786], [2.708, 4.291, 21.013], [10.488, 4.302, 20.827], [3.256, 6.296, 12.495], [3.655, 9.741, 15.357], [2.39, 6.041, 22.831], [7.963, 0.792, 21.026], [6.489, 0.79, 22.413], [7.635, 9.543, 22.843], [1.57, 4.151, 19.023], [10.494, 0.794, 20.83], [3.948, 9.594, 19.147], [10.439, 2.554, 22.781], [2.713, 0.792, 21.022], [8.499, 1.821, 14.666], [5.244, 7.784, 20.828], [7.966, 7.796, 21.032], [3.201, 6.091, 16.211], [6.822, 5.601, 14.606], [3.092, 4.53, 17.632], [5.237, 4.288, 20.82], [2.383, 2.546, 22.832], [9.082, 2.432, 19.24], [5.606, 0.94, 18.615], [4.287, 0.864, 17.167], [4.941, 4.278, 18.658], [10.496, 7.808, 20.837], [5.742, 6.133, 17.503], [7.96, 4.298, 21.02], [3.828, 6.041, 21.303], [7.63, 2.543, 22.832], [9.078, 6.046, 21.316], [1.24, 4.295, 22.41], [4.906, 5.914, 13.439], [5.243, 0.785, 20.825], [9.834, 5.132, 14.416], [5.192, 6.034, 22.782], [4.991, 7.778, 18.723], [6.412, 3.014, 18.214], [5.329, 9.075, 14.391], [2.99, 9.768, 17.29], [5.188, 2.542, 22.779], [3.44, 7.778, 17.392], [6.308, 2.887, 14.581], [1.246, 7.796, 22.42], [1.24, 0.795, 22.414], [7.319, 0.848, 17.501], [3.829, 9.542, 21.309], [7.635, 6.04, 22.841], [9.073, 2.547, 21.307], [1.33, 6.308, 15.915], [10.445, 9.554, 22.801], [3.824, 2.542, 21.302], [6.349, 9.221, 18.444], [8.483, 4.158, 16.429], [8.368, 8.597, 12.28], [8.052, 3.986, 14.36], [1.383, 2.317, 18.909], [6.486, 4.291, 22.408], [10.467, 0.889, 18.69], [9.082, 9.547, 21.321], [2.714, 7.794, 21.025], [8.07, 9.382, 17.295], [4.064, 6.031, 19.348], [4.395, 7.208, 14.889], [8.19, 2.665, 17.632], [4.329, 0.734, 15.522], [6.9, 6.652, 16.125], [0.138, 5.054, 18.129], [9.167, 9.747, 18.974], [6.915, 1.478, 14.789], [9.789, 1.773, 16.925], [1.902, 1.599, 14.071], [10.474, 5.308, 13.018], [0.59, 4.379, 12.058], [1.705, 2.087, 12.669], [8.605, 7.122, 16.866], [0.7, 1.084, 14.835], [4.515, 3.079, 14.239], [4.018, 4.717, 14.927], [2.783, 3.658, 10.852], [0.621, 8.86, 12.198], [3.262, 6.561, 10.763]]}, "structure_after_r2SCAN": {"cell_angstrom": [10.5, 10.5, 28.0], "elements": "O Si O O O O O O Si Si O O O Si O O O Si O O Si O O O Si Si O Si Si Si Si O O O O O O Si Si O Si O Si O O O O O Si Si O O O Si O O O Si O O Si O Si O O Si Si O O O O O Hf O O O Hf O O O O O O O O O Hf O Hf O O O O O O O Hf O O O O O Hf O Hf O O O Hf O Hf Hf Hf O O O Hf O Hf Hf O O O Hf Hf O Hf O Hf O O Hf O O O Hf O Hf Hf Hf O Hf O O Ga Be Ga O O Be O Be Be O O O O Ga O O O Ga", "tags": "110000110001111101010001101100011000100010010101110001001001010101101000212111222211222212122122111221111212222212121111211221222122111112122111111111111111111111", "positions_angstrom": [[8.343, 4.356, 12.345], [0.804, 1.114, 9.269], [7.84, 9.416, 5.625], [8.157, 5.403, 7.414], [1.144, 0.239, 5.872], [3.814, 4.537, 5.612], [5.648, 10.022, 12.543], [6.791, 0.914, 9.663], [5.002, 1.686, 6.147], [2.759, 5.348, 6.575], [5.724, 2.92, 5.401], [3.105, 9.735, 12.14], [6.78, 8.769, 10.209], [4.444, -0.0, 11.625], [7.509, 6.466, 10.971], [1.42, 10.226, 17.632], [7.448, 3.324, 8.923], [8.726, 5.446, 11.239], [1.737, 1.59, 7.994], [6.029, 0.438, 14.976], [8.158, 5.497, 5.787], [0.932, 2.723, 5.674], [3.029, 6.828, 5.993], [9.264, 4.947, 9.809], [9.85, 8.147, 11.648], [9.995, 9.21, 8.677], [9.808, 8.418, 10.06], [1.414, 3.1, 11.482], [6.322, 9.556, 6.191], [4.019, 7.942, 6.609], [8.679, 4.283, 8.465], [4.842, 5.858, 10.075], [9.895, 6.495, 11.939], [1.177, 5.092, 6.474], [6.14, 9.698, 7.809], [0.122, 8.522, 5.629], [2.292, 7.923, 10.32], [4.744, 5.787, 8.471], [5.435, 4.437, 5.856], [9.903, 0.354, 8.727], [7.101, 7.937, 11.545], [5.652, 0.36, 5.531], [0.051, 3.935, 6.252], [4.918, 3.924, 12.51], [9.838, 3.474, 7.646], [5.213, 3.132, 9.937], [8.956, 8.503, 7.665], [1.529, 10.469, 10.185], [1.904, 9.247, 11.176], [6.233, 2.3, 9.024], [4.578, 7.365, 8.046], [5.369, 8.294, 5.777], [9.338, 4.465, 5.298], [9.925, 1.0, 15.39], [8.583, 6.984, 5.387], [2.973, 9.179, 6.518], [0.579, 2.377, 10.248], [1.333, 9.26, 6.476], [5.412, 1.902, 7.692], [6.029, 7.586, 12.716], [9.041, 8.372, 6.043], [4.293, 1.588, 11.765], [1.845, 1.586, 6.374], [9.342, 10.028, 15.716], [5.596, 4.886, 7.418], [4.288, 3.099, 11.231], [6.088, 9.969, 9.391], [3.397, 1.702, 5.964], [4.602, 10.108, 10.035], [3.217, 5.222, 8.158], [0.969, 8.95, 8.032], [6.674, 5.241, 5.157], [6.774, 7.843, 22.358], [4.396, 2.605, 19.196], [10.73, 6.104, 22.731], [3.558, 1.748, 14.654], [10.162, 5.739, 16.352], [6.831, 8.476, 15.774], [2.672, 9.6, 22.778], [5.477, 9.592, 22.727], [2.99, 4.345, 20.954], [10.771, 4.356, 20.768], [3.371, 6.29, 12.518], [3.836, 9.739, 15.31], [2.672, 6.095, 22.772], [8.246, 0.846, 20.967], [6.772, 0.843, 22.354], [7.918, 9.597, 22.784], [1.8, 4.197, 18.979], [10.777, 0.847, 20.771], [4.19, 9.636, 19.088], [10.722, 2.608, 22.722], [2.996, 0.845, 20.963], [8.662, 1.833, 14.632], [5.527, 7.837, 20.769], [8.249, 7.85, 20.973], [3.363, 6.119, 16.166], [6.986, 5.615, 14.584], [3.329, 4.595, 17.607], [5.52, 4.342, 20.762], [2.666, 2.599, 22.773], [9.341, 2.486, 19.18], [5.813, 0.993, 18.545], [4.506, 0.88, 17.091], [5.196, 4.337, 18.599], [10.779, 7.861, 20.778], [6.039, 6.158, 17.507], [8.243, 4.351, 20.961], [4.11, 6.094, 21.245], [7.913, 2.597, 22.773], [9.361, 6.1, 21.257], [1.523, 4.349, 22.351], [5.047, 5.889, 13.407], [5.526, 0.839, 20.766], [9.981, 5.158, 14.374], [5.475, 6.088, 22.723], [5.241, 7.812, 18.658], [6.646, 3.047, 18.154], [5.49, 9.063, 14.358], [3.212, 9.784, 17.247], [5.471, 2.595, 22.72], [3.677, 7.795, 17.345], [6.455, 2.908, 14.572], [1.528, 7.85, 22.361], [1.523, 0.849, 22.356], [7.523, 0.879, 17.428], [4.112, 9.596, 21.25], [7.918, 6.093, 22.782], [9.356, 2.6, 21.248], [1.507, 6.355, 15.824], [10.728, 9.608, 22.742], [4.107, 2.596, 21.243], [6.598, 9.264, 18.442], [8.697, 4.176, 16.39], [8.424, 8.598, 12.264], [8.213, 3.989, 14.346], [1.638, 2.365, 18.862], [6.768, 4.344, 22.35], [10.713, 0.938, 18.63], [9.365, 9.6, 21.262], [2.997, 7.848, 20.966], [8.281, 9.407, 17.263], [4.321, 6.086, 19.297], [4.569, 7.197, 14.855], [8.418, 2.684, 17.579], [4.504, 0.728, 15.451], [7.126, 6.677, 16.08], [0.369, 5.065, 18.052], [9.42, 9.798, 18.916], [7.078, 1.498, 14.765], [9.998, 1.765, 16.862], [2.062, 1.577, 14.014], [10.587, 5.335, 12.974], [0.662, 4.392, 12.01], [1.808, 2.106, 12.636], [8.829, 7.161, 16.814], [0.864, 1.048, 14.767], [4.662, 3.075, 14.215], [4.174, 4.711, 14.914], [2.838, 3.664, 10.819], [0.664, 8.869, 12.2], [3.322, 6.568, 10.79]]}, "run_times": ["melt and quench of 2 cells with the learned potential PET-MAD, 64 runs (162 atoms): 2,162 to 5,181 s each on 4 vCPUs (AMD EPYC, Intel Xeon).", "r²SCAN relaxation, 127 runs (162 atoms): 99 to 544 s each on 16 vCPUs (AMD EPYC, Intel Xeon).", "HSE06 single point, 4 runs (162 atoms): 390 to 727 s each on 16 vCPUs (AMD EPYC, Intel Xeon)."]}